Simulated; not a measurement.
{"formula": "Cs2NbCl6", "space_group": "Fm-3m", "property": "Bader charges", "method": {"name": "r²SCAN+rVV10, with Bader's analysis of the density", "program": "our DFT code", "known_error": "In our tests on over 100 crystals, our DFT code's and VASP's mean charges of an element differed by 0.01 e in the median, and by about 0.3 e at most, in perchlorates, where our DFT code's match a calculation with all the electrons."}, "notes": ["A Bader charge is not an oxidation state: in a salt it's usually smaller, and in an alloy it also counts how the atoms share the space.", "Our own script averages the atoms' charges, and gives any maximum of the density on a bond between two like atoms of a non-metal or metalloid to those atoms.", "The remaining notes are on the crystal's structure and ground state.", "Without a U, the gap in r²SCAN+rVV10 of a compound with moments on an open d shell can be several times too narrow.", "r²SCAN+rVV10 can choose the wrong magnetic order, or give one to a crystal that really has none."], "caution": "The crystal's structure or ground state is in some doubt; see the notes after the results.", "structure": {"cell": {"a": 10.224}, "sites": [["Cs", "8c", 0.25, 0.25, 0.25], ["Nb", "4a", 0, 0, 0], ["Cl", "24e", 0.2373, 0, 0]], "relaxed_in": "r²SCAN+rVV10", "starting_structure": "a calculated one, made by putting other elements into a structure from the Materials Project or the Crystallography Open Database and relaxing it with the learned potential PET-OMat"}, "values": {"mean_charges_e": {"Cs": 0.88, "Nb": 2.2, "Cl": -0.66}, "mean_basin_volumes_Å3": {"Cs": 35.3, "Nb": 12.0, "Cl": 30.6}}, "ground_state": {"method": "r²SCAN+rVV10", "program": "our DFT code", "energy_above_hull_meV_per_atom": 0, "magnetic_order": "ferromagnetic"}, "notes_on_the_results": {"notes": ["The remaining notes are on the crystal's structure and ground state.", "A distortion to a lower symmetry strains the crystal by up to 0.7% and shifts atoms by up to 0.02 Å, which is averaged out in the structure that is given."]}, "run_times": {"this_property": ["Our DFT code, r²SCAN+rVV10 single point with Bader charges (9 atoms, 5×5×5 k-mesh, spin-polarised): 77 s on 4 vCPUs (Intel Xeon)."]}}